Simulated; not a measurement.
{"formula": "Hf3Al3N", "space_group": "Fd-3m", "property": "plasma frequency and Fermi velocity", "method": {"name": "r²SCAN", "program": "The DFT code and BoltzTraP2 26.3.1", "known_error": "In our tests on 28 metals, its plasma frequencies missed the measured ones by 13% in the median and were mostly too high, most of all in the magnets Fe and FeSn, at 1.7 and 2.6 times the measured."}, "notes": ["BoltzTraP2 interpolated the bands from 120 irreducible k-points. The sums over the Fermi surface are at 300 K, without spin–orbit coupling. The plasma frequency is Drude's, unscreened. All electrons are taken to have one mean free path λ, which isn't calculated. Correlations that make electrons heavier are left out."], "values": {"plasma_frequency_eV": 2.62, "rms_fermi_velocity_1e5_m_per_s": 3.16, "resistivity_times_mean_free_path_1e-16_ohm_m2": 24.9}, "structure": {"origin_choice": 2, "cell": {"a": 12.12}, "sites": [["Hf", "48f", 0.4406, 0.125, 0.125], ["Al", "16c", 0, 0, 0], ["Al", "32e", 0.2105, 0.2105, 0.2105], ["N", "16d", 0.5, 0.5, 0.5]], "relaxed_in": "r²SCAN", "starting_structure": "a calculated one from the Alexandria database"}, "ground_state": {"method": "r²SCAN", "program": "dft", "energy_above_hull_meV_per_atom": 37, "magnetic_order": "none"}, "notes_on_the_results": {"notes": ["On their own k-mesh, these sums have 0.42 states per eV and atom at the Fermi level."]}, "run_times": {"this_property": ["r²SCAN single point with band energies, 7 runs (28 atoms, 5×5×5 k-mesh): from 13 s (bands at 16 k-points) to 79 s (bands at 320 k-points) on 16 vCPUs (AMD EPYC), summing to 5.2 min.", "BoltzTraP2, band interpolation and Boltzmann transport, 4 runs (28 atoms, 8 bands): from 3 s (16 irreducible k-points) to 4 s (120 irreducible k-points) on 4 vCPUs (AMD EPYC), summing to 14 s.", "Together these used 84 vCPU-minutes."]}}